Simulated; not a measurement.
{"formula": "Mg2AgIn", "space_group": "I4/mmm", "property": "optical response and colour of a metal", "method": {"name": "r²SCAN", "program": "dft", "known_error": "In our tests on 21 metals, its reflectance near 633 nm missed the measured one by 4 percentage points in the median, but by 19 to 28 in copper, TiN and AuAl₂, and in an earlier test by 38 in VN."}, "notes": ["The spectrum is that of independent particles, without local fields or spin–orbit coupling. The free electrons' damping isn't calculated, but taken as 0.1 eV. The transitions between bands are smeared by 0.1 eV, and their lifetimes, which would smooth peaks and dips, are left out.", "A reflectance is a flat surface's at normal incidence, and the colour is that of its mirror reflection in daylight. They and ε are means over polarisations. The film is free-standing and has that mean ε, and the sunlight is AM1.5G. The sphere is far smaller than the wavelength, and a value for a range is a mean over photon energy. The dip is the lowest clear local minimum from 390 to 750 nm, and its place is only rough.", "r²SCAN puts the filled d bands of Ag too high, so any transitions from them begin too low, in a true metal by some tenths of an eV.", "The lowest plasmon is taken as the first energy at which ε₁ rises through zero with an ε₂ under 2, or under 5 if that zero is sharp. The strongest peak of energy loss can lie far higher. Over 8 eV ε₁ often grazes zero, so the plasmon can be many eV wide, and another zero could have counted. Its energy hasn't been tested against measurement."], "caution": "The crystal's structure or ground state is in some doubt; see the notes after the results.", "values": {"unscreened_plasma_energy_of_free_electrons_eV": 7.6, "least_unscreened_plasma_energy_over_polarisations_eV": 7.41, "polarisation_of_plasmon_and_onset": "none, as they are those of the mean ε", "lowest_plasmon_eV": 11.11, "interband_onset_eV": null, "reflectance_percent": {"450 nm": 81, "550 nm": 80, "633 nm": 79, "650 nm": 78}, "permittivity_at_633_nm": {"ε1": -24, "ε2": 23}, "dip_in_reflectance": {"wavelength_nm": 720, "reflectance_percent": 75}, "interband_ε2": {"0.5 eV": 116, "0.75 eV": 65, "1 eV": 37, "1.25 eV": 27, "1.5 eV": 20, "2 eV": 20, "3 eV": 6.3, "5 eV": 1.6}, "plasmonic_quality_−ε1/ε2_at_633_nm": 1.1, "colour_CIELAB": {"L*": 92, "a*": -1, "b*": -1, "C*": 1}, "sunlight_absorbed_by_an_opaque_piece_percent": 18, "daylight_through_a_10_nm_film_percent": 17, "width_of_hyperbolic_range_eV": 0.0, "absorption_of_a_small_sphere_in_water_um2_per_um3": {"400 to 700 nm": 8.7, "700 to 1350 nm": 2.4}, "mean_interband_ε2_from_800_to_2500_nm": 47}, "structure": {"cell": {"a": 4.49, "c": 8.022}, "sites": [["Mg", "4d", 0, 0.5, 0.25], ["Ag", "2a", 0, 0, 0], ["In", "2b", 0, 0, 0.5]], "relaxed_in": "r²SCAN", "starting_structure": "a calculated one from the Alexandria database"}, "ground_state": {"method": "r²SCAN", "program": "dft", "energy_above_hull_meV_per_atom": 36, "magnetic_order": "none"}, "notes_on_the_results": {"notes": ["The free electrons' plasma energy is 7.60 eV (7.7 across c and 7.4 along c). With the transitions between bands, the lowest plasmon lies at 11.11 eV, where the mean ε₁ rises through zero and ε₂, with the free electrons' part, is 0.66.", "Up to 8 eV, the mean ε₂ of the transitions between bands has a local peak of 128 at 0.4 eV. It is already over 1 at 0.3 eV, the lowest energy that is looked at, so no onset is given. A clear window, in which it stays under 1 just above the plasmon, is looked for only where the plasmon lies under 5 eV.", "At 633 nm, depending on the polarisation, it reflects 77% across c and 83% along c, a contrast of 7 points by the unrounded values.", "The absorption of a small sphere of it in water has no strong, clear peak between 0.5 and 5 eV, but rises to 292 μm² per μm³ by 5 eV. The sphere's plasmon needs ε₁ near −3.5 and a small ε₂.", "The remaining notes are on the crystal's structure and ground state.", "Another structure of this formula, one from Alexandria in space group P4/mmm, lies 20 meV per atom below the crystal."]}, "run_times": {"this_property": ["r²SCAN single point with independent-particle optics (4 atoms, 800 k-points, 400-point k-mesh for the optics, 51 bands, k·p interpolation between the k-points): 44 s on 4 vCPUs (Intel Xeon)."]}}